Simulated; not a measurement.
{"formula": "ZrSe3", "space_group": "P2_1/m", "property": "point defect", "of": {"defect": "P on Se's site", "site": ["Se", "2e", 0.0446, 0.25, 0.8267]}, "method": {"name": "DD-RSH-CAM supercell at one k-point, with the atoms held where r²SCAN+rVV10 left them after a search in PBEsol, and corrected for its size", "program": "VASP 6.6.1, with our DFT code for the band gap and the permittivities, and pydefect 0.10.1 for the correction", "known_error": "Four deep acceptors' levels were 0.4 to 1.2 eV deeper than measured."}, "notes": ["Charges from +1 to −1 were calculated, in a supercell of 48 atoms whose images lie 10.3 Å apart. There, at one mean-value k-point, away from Γ, VASP relaxed nine defect structures with PBEsol, and then, with r²SCAN+rVV10, the best at each charge that the defect held. A relaxation stops, often at its first step in the second functional, once it is predicted to gain under 4 meV more in the first or 8 meV in the second, and that gain is counted. One that runs out of steps may have up to 50 meV left. The size correction (after Kumagai and Oba) uses a static permittivity of 6.9 to 17.4 by axis. Of three sites it is on the one that is lowest at a charge of −1, by 0.00 and 0.68 eV in PBEsol. Its other charges were started only there, and on another site its levels may differ.", "VASP then ran DD-RSH-CAM on three of the defect's structures and on the perfect cell, with the atoms held. Those are the states that were stable in r²SCAN or might become so, and the hybrid hasn't tested any other charge. The valence-band top is the perfect cell's highest level, moved by r²SCAN's step from its k-point to the true top, and the gap of 1.1 eV is DD-RSH-CAM's by our DFT code. DD-RSH-CAM's share of exact exchange falls from 100% at short range to 11% at long range, which is the inverse of the crystal's electronic permittivity, and is half way between at 0.4 Å. Where a band edge is made of d levels whose shell isn't full, DD-RSH-CAM's gap can be far too wide: by 1 to 3 eV in the monoxides from MnO to NiO (Liu et al., 2020, J. Phys.: Condens. Matter 32, 015502). In our tests it is 0.7 eV too wide in TiO₂, whose shell is empty, and in LiCoO₂, whose cobalt has no moment, it is 6.5 eV where HSE06 gives 4.2.", "Only the nearest neighbours are listed, so longer bonds may be left out."], "caution": "The crystal's structure or ground state is in some doubt; see the notes after the results.", "structure": {"cell": {"a": 5.438, "b": 3.762, "c": 9.494, "beta": 97.56}, "sites": [["Zr", "2e", 0.2144, 0.25, 0.3435], ["Se", "2e", 0.0446, 0.25, 0.8267], ["Se", "2e", 0.6141, 0.25, 0.8326], ["Se", "2e", 0.737, 0.25, 0.4456]], "relaxed_in": "r²SCAN+rVV10", "starting_structure": "a measured one from the Crystallography Open Database"}, "values": {"host_band_gap_eV": 1.11, "stable_charges": [0, -1], "transition_levels": [{"charges": "0/-1", "above_valence_band_eV": 0.56, "below_conduction_band_eV": 0.54}]}, "ground_state": {"method": "r²SCAN+rVV10", "program": "our DFT code", "energy_above_hull_meV_per_atom": 0, "magnetic_order": "none"}, "notes_on_the_results": {"notes": ["As the Fermi level rises through the gap, the defect's charge goes from 0 to −1. (0/−1) lies 0.56 eV above the valence-band top and 0.54 eV below the conduction-band bottom. No positive state was found to be stable in the gap (though the crossing (+1/0) lies only 0.01 eV inside the valence band).", "Counting from the valence-band top, the study from r²SCAN+rVV10's energies, in HSE06's gap of 1.0 eV, has (0/−1) at 0.44 eV. That puts (0/−1) 0.60 eV below HSE06's conduction-band bottom.", "At a charge of −1, it has 1 Se at 2.31 Å and 2 Zr at 2.58 Å, where Se had 1 Se at 2.35 Å and 2 Zr at 2.74 Å. At a charge of 0, with one unpaired electron and 43% of the atoms' spin on one P, it has 1 Se at 2.25 Å and 2 Zr at 2.65 Å, where Se had 1 Se at 2.35 Å and 2 Zr at 2.74 Å, and lies 0.3 Å off the site.", "The remaining notes are on the crystal's structure and ground state.", "At its size, the gap in r²SCAN+rVV10 is typically 20 to 40% too narrow, by our tests, and can be under half the real one."]}, "run_times": {"this_property": ["Our DFT code, r²SCAN DFPT permittivity and Born charges with their ground state (8 atoms, 120 k-points, 480-point k-mesh for the density and further k-points of its own for the field's response): 1.9 min on 16 vCPUs (AMD EPYC).", "Our DFT code, RPA@r²SCAN dielectric matrix at one q-point with its ground state (8 atoms, 4 k-points, 803 empty bands, 150 eV screening cutoff): 14 s on 16 vCPUs (AMD EPYC).", "Our DFT code, DD-RSH-CAM single point (8 atoms, 80 k-points): 60 s on 16 vCPUs (AMD EPYC).", "Our DFT code, DD-RSH-CAM's screened stand-in single point with band energies (8 atoms, 80 k-points, bands at 4 k-points): 1.8 min on 16 vCPUs (AMD EPYC).", "Our DFT code, r²SCAN single point, 2 runs (8 atoms): 15 s (48 k-points) and 20 s (210 k-points) on 4 vCPUs (Intel Xeon).", "Our DFT code, r²SCAN single point with band energies (8 atoms, 120 k-points, bands at 191 k-points): 21 s on 16 vCPUs (Intel Xeon).", "Our DFT code, r²SCAN single point with band energies, 4 runs (8 atoms, 120 k-points): from 7 s (bands at 4 k-points) to 17 s (bands at 29 k-points) on 4 vCPUs, summing to 49 s.", "Our DFT code, HSE06 single point with band energies (8 atoms, 80 k-points, bands at 4 k-points): 56 s on 16 vCPUs (AMD EPYC).", "Our DFT code, r²SCAN DFPT Γ-point phonons, permittivity and Born charges with their ground state (8 atoms, 120 k-points, 480-point k-mesh for the density and further k-points of its own for the field's response): 7.6 min on 16 vCPUs (Intel Xeon).", "pydefect, finite-size charge corrections, 11 runs: 2 to 3 s each on 4 vCPUs (AMD EPYC), summing to 28 s.", "Its runs, timed or not, include those on the perfect crystal, and the semilocal search for the defect's structures."]}}